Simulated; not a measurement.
{"formula": "La2BiN", "space_group": "P4/nmm", "property": "surface energy and work function", "of": {"face": "(1 0 0)", "termination": "La2BiN, with La2BiN at 2.41 Å beneath it as cut"}, "method": {"name": "r²SCAN+rVV10 on a slab", "program": "dft", "known_error": "In our r²SCAN tests, work functions were 0.2 eV too low on average and up to 0.7 (37 faces of 16 crystals), and five elements' mean surface energies within 21% of measurement; compounds' are untested."}, "notes": ["The surface stress is rough: in our test on one face of a metal, it went from 0.8 to 1.9 N/m with the mesh and the thickness.", "The cut breaks 13.1 La–Bi (3.41 to 3.73 Å), 8.8 La–La (3.40 to 3.93 Å) and 4.4 La–N (2.55 Å) bonds per nm², for the two new faces together.", "The slab is bare and stoichiometric. A learned potential (PET-OMat) chose its cut and starting positions, from which r²SCAN+rVV10 relaxed it. A reconstruction may have been missed, and no other thickness was tried.", "The values leave out spin–orbit coupling."], "caution": "Some of these results are doubtful; see the notes after them.", "structure": {"origin_choice": 2, "cell": {"a": 4.81, "c": 9.498}, "sites": [["La", "2a", 0.75, 0.25, 0], ["La", "2c", 0.25, 0.25, 0.3269], ["Bi", "2c", 0.25, 0.25, 0.6995], ["N", "2c", 0.25, 0.25, 0.0884]], "relaxed_in": "r²SCAN+rVV10", "starting_structure": "a calculated one from the Materials Project", "slab": {"atoms": 24, "thickness_A": 14.4, "surface_cell": {"a": 4.81, "b": 9.5, "gamma": 90.0}}}, "values": {"surface_energy_J_per_m2": 1.0, "work_function_eV": null, "tensile_surface_stress_averaged_over_directions_N_per_m": 1.4, "outer_atoms_move_out_from_slab_middle_A": {"La": {"least": -0.3, "greatest": 0.15}, "Bi": 0.01, "N": -0.17}}, "ground_state": {"method": "r²SCAN+rVV10", "program": "dft", "energy_above_hull_meV_per_atom": 0, "magnetic_order": "none"}, "notes_on_the_results": {"notes": ["The crystal has next to no gap, but the slab has one of 0.37 eV, and its Fermi level is taken at the middle of that. So its levels are unreliable, and aren't given as values.", "The remaining notes are on the crystal's structure and ground state.", "The ground state's bands, in r²SCAN+rVV10, touch or overlap only slightly, and that functional can close a real gap.", "Spin–orbit coupling takes the ground state's density of states at the Fermi level from 0.06 to 0.10 per eV per atom."]}, "run_times": {"this_property": ["The learned potential PET-OMat, first guess at the structure, which DFT may not use (8 atoms): 8 s on 4 vCPUs (Intel Xeon).", "The learned potential PET-OMat, screening and relaxations of candidate slabs, 3 runs (at most 112 atoms): from 37 s (1 face) to 2.7 min (13 faces) on 16 vCPUs (AMD EPYC), summing to 4.0 min.", "r²SCAN+rVV10 relaxation in a fixed cell, 4 runs (cell with vacuum): from 25 s (16 atoms, 64 k-points, 4 steps) to 63 s (24 atoms, 32 k-points, 6 steps) on 16 vCPUs (AMD EPYC), summing to 3.2 min.", "r²SCAN+rVV10 single point, 7 runs: from 12 s (8 atoms, 1,008 k-points) to 70 s (24 atoms, 72 k-points, cell with vacuum) on 16 vCPUs (AMD EPYC), summing to 4.5 min.", "r²SCAN+rVV10 single point with band energies, 3 runs (24 atoms, 72 k-points, bands at 18 k-points, cell with vacuum): 54 s to 2.5 min each on 16 vCPUs, summing to 4.3 min.", "Together these used 4.3 vCPU-hours.", "These runs were for 4 cuts of its faces together."]}}